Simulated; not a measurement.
{"material": "amorphous Y₀.₈Ca₀.₂O₁.₄ on GaN", "family": "amorphous insulators on GaN and silicon carbide", "design": {"channel": "GaN", "host": "Y", "guest": "Ca", "share": 0.2, "nitrogen": 0}, "what": "band alignment of amorphous Y₀.₈Ca₀.₂O₁.₄ on GaN(0001)", "method": "The line-up is the mean of 10 stacks in r²SCAN, and the insulator's edges are the median of 6 vibrating cells in dielectric-dependent PBE0. All were quenched with the learned potential PET-MAD. The channel's edges are HSE06's, with spin–orbit coupling. The code is our DFT code, but for the channel's lattice and spin–orbit shift and the permittivity, which are VASP's. The interfaces are abrupt, with no interlayer. A stack has a gap if r²SCAN gives it over 0.3 eV at its one k-point. The others are averaged in, and the barriers are unsound if they are the majority. The optical permittivity is from r²SCAN in VASP.", "check_against_measurements": {"summary": "Barriers for holes were compared with 18 photoemission values from three groups, mostly of simple oxides on GaN. A change of insulator within one group's values was 0.63 eV off, against 1.03 eV for predicting no change, but among the metal oxides alone it was hardly better than predicting no change. Barriers for electrons failed the same check (1.6 eV off, no better than no change), and oxynitrides, the interface's own dipole and the other properties are unchecked.", "properties": {"barrier for holes": {"bar": "missed, with an error in a change of 0.63 eV, where 0.5 was allowed and predicting no change gives 1.03", "least_change_taken_as_resolved": "0.65 eV"}}, "failed": {"barrier for electrons": "an error in a change of 1.63 eV, against a bar of 0.50 and 1.60 for predicting no change"}}, "known_limit": "Against 12 measured cases on GaN and SiC, ten of this method's conduction edges were within about 0.8 eV, as often high as low. MgO's was about 3 eV too low, and that of an oxide of Al and Ti 1.5 eV too high. So a change in the barrier for electrons between insulators was no better than predicting none.", "caveats": ["By our own rule, a cell is partly crystallised if its cations' strongest Bragg peak is over half a perfect crystal's. Glassy ones have 0.15 to 0.4 of it, and some lie between.", "The hybrid's gaps of these glasses can miss those of real films by about 2 eV either way. Silica's is 9.9 eV against a measured 8.9 (Afanas'ev and Stesmans, 2000), and MgO's barriers on GaN are 2.3 eV for holes and 0.1 for electrons, against a measured 1.2 and 2.8 (Supardan and colleagues, 2019)."], "percent_of_stacks_with_a_gap": 100.0, "channel_gap_ev": 3.154, "values": {"electron_barrier_ev": 1.399, "hole_barrier_ev": 0.956, "insulator_gap_ev": 5.509, "density_g_cm3": 4.429, "optical_permittivity": 3.618}, "standard_errors_of_sampling": {"electron_barrier_ev": 0.159, "hole_barrier_ev": 0.135, "insulator_gap_ev": 0.119, "density_g_cm3": 0.035, "optical_permittivity": 0.03}, "partly_crystallised_but_counted_with_the_rest": {"stacks": "0 of 10", "cells_of_the_glass": "1 of 6"}, "definitions": "The barrier for holes is the channel's valence edge less the insulator's, and that for electrons is the insulator's conduction edge less the channel's. By our own rule, the glass's valence edge passes over one filled level for every 20 anions, which in oxides usually puts it 0.2 to 0.7 eV under the highest, and with nitrogen can put it further. Its conduction edge passes over up to as many empty levels that are spread over fewer than ten atoms.", "run_times": ["r²SCAN and HSE06 on the channel's crystal in our DFT code (4 atoms): 11 s on 16 vCPUs (Intel Xeon).", "melt, quench and vibrations of the glass with PET-MAD, 6 runs (96 atoms): 1,374 to 2,374 s each on 4 vCPUs (AMD EPYC).", "r²SCAN relaxation of the glass in our DFT code, 6 runs (96 atoms): 204 to 622 s each on 16 vCPUs (AMD EPYC, Intel Xeon).", "levels of the glass in our DFT code, once with HSE06 and twice with dielectric-dependent PBE0, 6 runs (96 atoms): 176 to 250 s each on 16 vCPUs (AMD EPYC).", "melt and quench of the insulator on the channel with PET-MAD, 10 runs (285 atoms): 653 to 2,272 s each on 16 vCPUs (AMD EPYC, Intel Xeon).", "r²SCAN relaxation of the stack in our DFT code, 10 runs (375 atoms): 393 to 1,110 s each on 16 vCPUs (AMD EPYC, Intel Xeon)."]}